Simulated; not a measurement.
{"formula": "Sr2Sn", "space_group": "Pnma", "property": "point defect", "of": {"defect": "Sr vacancy", "site": ["Sr", "4c", 0.0205, 0.25, 0.1793]}, "method": {"name": "HSE06 supercell at one k-point, with the atoms held where r²SCAN left them after a search in PBEsol, and corrected for its size", "program": "VASP 6.6.1, with our DFT code for the band gap and the permittivities, and pydefect 0.10.1 for the correction"}, "notes": ["At a charge of 0 or above, the vacancy's holes can bond the anions around it in many ways. So further starting structures brought those anions together, or moved one towards the empty site. The most promising new structures, if any, were also relaxed in r²SCAN, and count where it finds them clearly lower. A still lower one isn't ruled out.", "A shallow level's depth isn't the hybrid's own, since the model takes its mass and permittivity from the study in r²SCAN."], "caution": "Some of these results are doubtful; see the notes after them.", "structure": {"cell": {"a": 8.462, "b": 5.377, "c": 10.102}, "sites": [["Sr", "4c", 0.0205, 0.25, 0.1793], ["Sr", "4c", 0.1544, 0.25, 0.5745], ["Sn", "4c", 0.2518, 0.25, 0.8941]], "relaxed_in": "r²SCAN", "starting_structure": "a measured one from the Crystallography Open Database"}, "values": {"host_band_gap_eV": 0.59, "stable_charges": [0, -1, -2], "transition_levels": [{"charges": "0/-1", "above_valence_band_eV": 0.01, "below_conduction_band_eV": 0.58, "kind": "shallow acceptor"}, {"charges": "-1/-2", "above_valence_band_eV": 0.04, "below_conduction_band_eV": 0.55, "kind": "shallow acceptor"}]}, "ground_state": {"method": "r²SCAN", "program": "our DFT code", "energy_above_hull_meV_per_atom": 0, "magnetic_order": "none"}, "notes_on_the_results": {"notes": ["Charges from +2 to −2 were calculated, in a supercell of 48 atoms whose images lie 13.2 Å apart. There, at one mean-value k-point, away from Γ, VASP relaxed 19 defect structures with PBEsol, and then, with r²SCAN, the best at each charge that the defect held. A relaxation stops, often at its first step in the second functional, once it is predicted to gain under 4 meV more in the first or 8 meV in the second, and that gain is counted. One that runs out of steps may have up to 50 meV left. The size correction (after Kumagai and Oba) uses a static permittivity of 21 to 25 by axis, from our DFT code's perturbation theory with r²SCAN. That functional gives this crystal a direct gap of only 0.52 eV, so the permittivity is a rough one, from a coarse k-mesh that avoids the points of high symmetry. Of two sites it is on the one that is lowest at a charge of −2, by 0.07 eV in PBEsol. Its other charges were started only there, and on another site its levels may differ.", "VASP then ran HSE06 on two of the defect's structures and on the perfect cell, with the atoms held. Those are the states that were stable in r²SCAN or might become so, and the hybrid hasn't tested any other charge. The valence-band top is the perfect cell's highest level, moved by r²SCAN's step from its k-point to the true top, and the gap of 0.6 eV is HSE06's by our DFT code. These values leave out spin–orbit coupling, which narrows the ground state's gap by 0.02 eV.", "As the Fermi level rises through the gap, the defect's charge goes from 0 to −1, then −2. (0/−1) is shallow: no deeper state of its hole was found, and a hydrogen-like model with a calculated band mass of 0.4 free-electron masses binds it by roughly 0.011 eV. (−1/−2) is shallow: no deeper state of its hole was found, and a hydrogen-like model with a calculated band mass of 0.4 free-electron masses binds it by roughly 0.042 eV. No positive state was found to be stable in the gap.", "Counting from the valence-band top, the study from r²SCAN's energies, in the same gap, has (0/−1) shallow, about 0.011 eV from the valence-band top by a hydrogen-like model; (−1/−2) shallow, about 0.042 eV from the valence-band top by a hydrogen-like model.", "At a charge of −2, its 5 nearest Sn (at first 3.48 to 3.96 Å away) move about 0.25 Å outwards, and its 6 nearest Sr (at first 3.95 to 4.15 Å away) move by up to 0.1 Å outwards and 0.4 Å inwards.", "In HSE06 some of the charge is in a band at a charge of −1, so that state is left out.", "These further numbers aren't settled. A state at a charge of −1 isn't counted, since some of the charge is in a band. If it is counted, then by HSE06's own states, at −1 and −2, (−1/−2) lies 0.24 eV above the valence-band top. The energy of so spread a hole depends on the cell. At its one k-point, the perfect crystal's highest filled level lies 0.09 eV below the valence-band top, and the hole gains up to 0.07 eV by exchange with itself.", "The remaining notes are on the crystal's structure and ground state.", "Learned potentials relaxed some other structures of this formula and put them higher, and DFT didn't calculate them, so one may still be lower.", "At its size, the gap in r²SCAN is typically 20 to 40% too narrow, by our tests, and can be under half the real one."], "on_the_method": {"known_error": "This sort of defect wasn't checked systematically, but donors' levels deeper than 0.1 eV were 0.3 eV from measured ones on average, and anion vacancies' 0.5 eV."}}, "run_times": {"this_property": ["Our DFT code, r²SCAN single point, 2 runs (12 atoms): 14 s (24 k-points) and 25 s (90 k-points) on 4 vCPUs (Intel Xeon).", "Our DFT code, HSE06 single point with band energies (12 atoms, 32 k-points, bands at 2 k-points): 91 s on 32 vCPUs (AMD EPYC).", "Our DFT code, r²SCAN single point with band energies (12 atoms, 54 k-points, bands at 4 k-points): 20 s on 4 vCPUs (Intel Xeon).", "Our DFT code, r²SCAN DFPT permittivity and Born charges with their ground state (12 atoms, 24 k-points): 2.7 min on 16 vCPUs (AMD EPYC).", "Our DFT code, r²SCAN DFPT Γ-point phonons with their ground state (12 atoms, 24 k-points): 6.1 min on 16 vCPUs (AMD EPYC).", "pydefect, finite-size charge corrections, 19 runs: 2 to 3 s each on 4 vCPUs (AMD EPYC), summing to 45 s.", "Its runs, timed or not, include those on the perfect crystal, and the semilocal search for the defect's structures."]}}